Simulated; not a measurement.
{"formula": "Cu3CrS4", "space_group": "P-43m", "property": "plasma frequency and Fermi velocity", "method": {"name": "r²SCAN", "program": "The DFT code and BoltzTraP2 26.3.1", "known_error": "In our tests on 28 metals, its plasma frequencies missed the measured ones by 13% in the median and were mostly too high, most of all in the magnets Fe and FeSn, at 1.7 and 2.6 times the measured."}, "notes": ["BoltzTraP2 interpolated the bands from 60 irreducible k-points. The sums over the Fermi surface are at 300 K, without spin–orbit coupling. The plasma frequency is Drude's, unscreened. All electrons are taken to have one mean free path λ, which isn't calculated. Correlations that make electrons heavier are left out.", "These are the figures of the magnetic order that is given, and can change much with that order.", "The remaining notes are on the crystal's structure and ground state.", "Without a U, r²SCAN can turn an insulating sulfide or selenide with moments into a metal, as r²SCAN did GaV₄S₈ in our tests, though most such metals had no gap in HSE06 either.", "r²SCAN can give a metal moments that are too large, or that the real one lacks, and can choose the wrong order."], "values": {"plasma_frequency_eV": 1.51, "rms_fermi_velocity_1e5_m_per_s": 2.42, "resistivity_times_mean_free_path_1e-16_ohm_m2": 52.7, "spin_polarisation_of_current_percent": 100}, "structure": {"cell": {"a": 5.382}, "sites": [["Cu", "3c", 0, 0.5, 0.5], ["Cr", "1b", 0.5, 0.5, 0.5], ["S", "4e", 0.2655, 0.2655, 0.2655]], "relaxed_in": "r²SCAN", "starting_structure": "a calculated one, made by putting other elements into a structure from the Materials Project or the Crystallography Open Database and relaxing it with the learned potential PET-OMat"}, "ground_state": {"method": "r²SCAN", "program": "dft", "energy_above_hull_meV_per_atom": 46, "magnetic_order": "ferromagnetic"}, "notes_on_the_results": {"notes": ["The mean plasma frequency is 1.51 eV for the majority spin and 0.00 eV for the minority spin, which add in squares. In these sums the two spins have 0.29 and 0.00 states per eV and atom. With one relaxation time, the current's spin polarisation is 100%, in favour of the majority spin."]}, "run_times": {"this_property": ["r²SCAN single point with band energies (8 atoms, 9×9×9 k-mesh, bands at 28 k-points, spin-polarised): 28 s on 4 vCPUs (AMD EPYC).", "r²SCAN single point with band energies, 2 runs (8 atoms, 9×9×9 k-mesh, spin-polarised): 17 s (bands at 60 k-points) and 32 s (bands at 320 k-points) on 16 vCPUs (AMD EPYC).", "BoltzTraP2, band interpolation and Boltzmann transport, 2 runs (8 atoms, 8 bands): 4 s (28 irreducible k-points) and 4 s (60 irreducible k-points) on 4 vCPUs (AMD EPYC).", "Together these used 15 vCPU-minutes."]}}